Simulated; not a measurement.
{"formula": "NiPt3Al4", "space_group": "R3", "property": "Bader charges", "method": {"name": "r²SCAN, with Bader's analysis of the density", "program": "our DFT code", "known_error": "In our tests on over 100 crystals, our DFT code's and VASP's mean charges of an element differed by 0.01 e in the median, and by about 0.3 e at most, in perchlorates, where our DFT code's match a calculation with all the electrons."}, "notes": ["Sites are numbered by element in the order of the structure's list, and are given only where an element's atoms differ by 0.05 e or more.", "A Bader charge is not an oxidation state: in a salt it's usually smaller, and in an alloy it also counts how the atoms share the space.", "Our own script averages the atoms' charges, and gives any maximum of the density on a bond between two like atoms of a non-metal or metalloid to those atoms.", "Electrons between the atoms, as in an electride, count as an atom's unless the density has a maximum there.", "The values leave out spin–orbit coupling."], "structure": {"cell": {"a": 6.816, "c": 8.335}, "sites": [["Ni", "3a", 0, 0, 0], ["Pt", "9b", 0.0337, 0.7625, 0.4667], ["Al", "3a", 0, 0, 0.6992], ["Al", "9b", 0.1039, 0.3938, 0.8993]], "relaxed_in": "r²SCAN", "starting_structure": "a calculated one from the Open Quantum Materials Database"}, "values": {"mean_charges_e": {"Ni": -0.98, "Pt": -2.46, "Al": 2.09}, "charges_of_unlike_sites_e": {"Al1": 2.16, "Al2": 2.07}, "mean_basin_volumes_Å3": {"Ni": 15.9, "Pt": 24.9, "Al": 5.3}}, "ground_state": {"method": "r²SCAN", "program": "our DFT code", "energy_above_hull_meV_per_atom": 12, "magnetic_order": "none"}, "run_times": {"this_property": ["Our DFT code, r²SCAN single point with Bader charges (8 atoms, 864 k-points): 43 s on 4 vCPUs (AMD EPYC)."]}}